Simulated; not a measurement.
{"formula": "Cs3MgZn2F9", "space_group": "P-3m1", "property": "refractive index and optical absorption", "method": {"name": "r²SCAN by independent particles, moved to HSE06's gap, without excitons, local fields, phonons or spin–orbit coupling", "program": "dft", "known_error": "In our tests on 54 crystals with direct gaps over 1.2 eV, it missed the refractive index measured below the gap by 3% on average, while Abbe numbers were about a quarter too high, and absorption near the edge was often only half the measured."}, "notes": ["The onsets rest on HSE06's gap, which is too narrow in such halides, and leave out excitons, which lower a real edge and so take back part of that error. In our tests on five, that gap lay from 1.5 eV under the measured edge of absorption to 0.3 above it.", "The remaining notes are on the crystal's structure and ground state.", "The gap of a halide in r²SCAN is typically 25 to 35% too narrow, by our tests."], "structure": {"cell": {"a": 5.951, "c": 7.29}, "sites": [["Cs", "1a", 0, 0, 0], ["Cs", "2d", "1/3", "2/3", 0.3313], ["Mg", "1b", 0, 0, 0.5], ["Zn", "2d", "1/3", "2/3", 0.8301], ["F", "3e", 0.5, 0, 0], ["F", "6i", 0.1654, 0.8346, 0.6645]], "relaxed_in": "r²SCAN", "starting_structure": "a calculated one from the Alexandria database"}, "values": {"refractive_index_at_long_wavelengths": 1.57, "electronic_permittivity": 2.46, "refractive_index_at_589_nm": 1.58, "birefringence_at_long_wavelengths": 0.0, "birefringence_at_589_nm": 0.0, "abbe_number": 88, "onset_of_direct_absorption_at_1_per_μm_eV": 7.5, "onset_above_band_gap_eV": 0.29, "onset_of_direct_absorption_at_10_per_μm_eV": 8.1, "direct_absorption_at_589_nm_per_μm": 0, "efficiency_of_an_ideal_solar_cell_0.5_μm_thick_by_direct_absorption_percent": 0.0}, "ground_state": {"method": "r²SCAN", "program": "dft", "energy_above_hull_meV_per_atom": 45, "magnetic_order": "none"}, "notes_on_the_results": {"notes": ["Every transition is moved up by 1.56 eV, which makes the least direct gap 7.26 eV, as in HSE06. The band gap in HSE06 is 7.20 eV, and without phonons nothing is absorbed between the two.", "The transition across r²SCAN's least direct gap, at Γ, is weak: its Kane energy 2|p|²/m is 0.13 eV, as a mean over polarisations (0.20 across c and 0.00 along c). That is summed over the 2 transitions within about 0.03 eV of the lowest. The first transition at that point whose mean Kane energy is 1 eV or more lies 0.24 eV higher.", "The polarisations' onsets lie close together: their spread, from where one reaches 1 per μm to where all do, is 0.02 eV.", "Up to 14 eV, the mean ε₂, smoothed by 0.1 eV, has peaks of 1.4 at 10.0 eV, 2.3 at 11.9 eV and 3.0 at 13.0 eV."]}, "run_times": {"this_property": ["HSE06 single point with band energies (15 atoms, 36 k-points, bands at 3 k-points): 20 s on 16 vCPUs (Intel Xeon).", "r²SCAN single point with independent-particle optics (15 atoms, 100 k-points, 113 bands, k·p interpolation between the k-points): 33 s on 4 vCPUs (Intel Xeon).", "r²SCAN single point with independent-particle optics (15 atoms, 100 k-points, 1 k-point for the optics, 33 empty bands): 14 s on 4 vCPUs (Intel Xeon).", "Together these used 8.5 vCPU-minutes."]}}